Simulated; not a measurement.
{"property": "XPS core-level shifts at a defect", "host": "germanium", "formula": "Ge", "space_group": "Fd-3m", "defect": "B on a site of Ge next to Bi on a site of Ge", "symbol": "B_Ge–Bi_Ge(0)", "charge": 0, "series": ["Core-level shifts of Bi in germanium", "Core-level shifts of B in germanium", "Core-level shifts of the host's atoms around a guest on a site of Ge next to Bi on a site of Ge in germanium"], "method": "Every value is calculated by DFT, and not measured, in the plane-wave PAW program VASP 6.6.1. The cell has 216 sites, on the measured lattice (at 298 K, doi:10.1107/S0021889875010965), with one mean-value k-point, a cutoff of 410 eV, a finer grid for the density than usual and the PAW files B_GW, Bi_d and Ge_GW. The Ge that gets a hole has Ge_d_GW instead, whose d shell is in the valence, both with the hole and without, but not in the relaxation or the table of atoms. The start is the lowest state of this charge in an earlier search of many sites, shapes and spins, in r²SCAN and HSE06. Its relaxation is in the meta-GGA r²SCAN, as a closed shell. That state's bonds, charges and core levels are used to choose at most three atoms, within 5.5 Å of the defect. On that structure, r²SCAN, the screened hybrid HSE06 and the GGA PBEsol give each one's binding energy as the difference of two total energies (ΔSCF), without and with a whole core hole. Its electron leaves the cell, the valence electrons relax, and the atoms and the other core electrons are held. The hole has no spin, and there is no spin–orbit coupling. Such an energy holds a constant of the PAW file, so only its shift is given, from a reference in the same supercell. Our own code aligns each cell with the perfect one by its far atoms' core levels, and takes out the potential of a charged defect's images, as Kumagai and Oba's point charges (Phys. Rev. B 89, 195205) in the crystal's calculated static permittivity. Bader charges are from critic2, with the smooth valence density summed in the whole density's basins, so they can differ from all-electron ones. The warm-ups start from neutral atoms' density, which in a charged cell draws a harmless warning from VASP's mixer (BRMIX).", "definitions": "A positive shift is to a higher binding energy. It's that between two peaks of one sample, with one Fermi level, in the limit of few defects. A defect that moves the Fermi level also moves all the peaks together, which isn't counted. A charged defect's own potential is counted, with no screening by free carriers or by a nearby defect of the other sign. The initial-state part is from the Kohn–Sham core level in the ground state, and the screening part is the rest, which is negative where the electrons screen the hole better than at the reference. The final state is the one that an SCF with a closed shell reached, and there are no satellites, widths or intensities. Few atoms lie beside a dilute defect, so a shift doesn't show that its peak could be seen. A small v is a vacancy.", "lab_check": "This method missed its lab check, whose mark was a mean miss of 25%. On 36 shifts of a host's atom with one or two known bonds changed, r²SCAN's mean miss was 0.63 eV, or 56% of the measured shifts' mean size (59% in HSE06 and 52% in PBEsol). Of the 34 that were measured at 0.3 eV or more, it gave 33 the right sign and 1 almost no shift, but it gave the smaller shift of Si–H in silicon the wrong sign. All are lines of O, C, Si, Ge or As, so no metal's line was checked, and none was measured at a lone defect in a bulk crystal. They are of the same bond at a surface, at an interface or in a film, where its strain, screening and charge differ. Our shift was too large in 13 of the 14 where our defect was charged (mostly O–H), and too small in 15 of the 22 where it was neutral. On 6 shifts between two forms of a guest, mostly in heavily doped or implanted samples, r²SCAN's mean miss was 2.55 eV (89%), with every sign right. Most of that miss is from two shifts in SiO₂ between forms of opposite charge, which it made about 2.5 times too large.", "known_error": "In our tests in r²SCAN, a cell about twice as large moved 35 shifts at 16 charged defects by a mean 0.02 eV (1.5% of their mean size) and at most 0.08, and 12 shifts at 6 neutral ones by a mean 0.04 eV (6%) and at most 0.15, at a deep defect in silicon. A cutoff of 600 eV with harder PAW files for the light elements moved 20 shifts by a mean 0.01 eV (0.7%). Like atoms' core levels in the perfect cells differ by up to 0.04 eV, and mostly by under 0.01, so a shift of under 0.1 eV means little. Searching 61 defects again, with three times the random moves, found a lower state at 7 of their 183 stable charges (4%).", "notes": ["With one k-point, atoms that should be alike beside a deep defect in silicon can differ in their places and shifts, and the most shifted of them is the one given. This host's narrow gap probably gives it the same error.", "Bi's PAW file holds its 5s and 5p shells frozen. It wasn't tested, but in our tests on gas molecules such files made W's and Pt's 4f shifts 31 and 4% larger than all-electron ΔSCF's in PySCF.", "In our test on one pair of gas molecules, the frozen core of this PAW file for B made the B 1s shift 7% larger than all-electron ΔSCF's in PySCF."], "lines": [{"line": "Bi 4f", "atom": "Bi1", "which": "the defect's own Bi", "neighbours_in_r²SCAN": "1 B at 2.41 Å and 3 Ge at 2.70 Å", "Bader_charge_in_r²SCAN_e": 0.14, "against": "the line of Bi_Ge(+1) in the same crystal", "shift_eV": {"r²SCAN": -0.24, "HSE06": -0.24, "PBEsol": -0.21}, "agreement_between_methods": "The three methods agree on the sign. They span 0.03 eV, or 13% of their mean size.", "parts_in_r²SCAN_eV": {"initial_state": -0.26, "screening": 0.02}, "alignment_and_images_included_in_r²SCAN_eV": -0.17, "reference_sites_in_r²SCAN": [{"neighbours": "4 Ge at 2.68 to 2.69 Å", "Bader_charge_e": 0.04}]}, {"line": "B 1s", "atom": "B2", "which": "the defect's own B", "neighbours_in_r²SCAN": "3 Ge at 2.13 Å and 1 Bi at 2.41 Å", "Bader_charge_in_r²SCAN_e": -0.31, "against": "the line of B_Ge(-1) in the same crystal", "shift_eV": {"r²SCAN": 0.41, "HSE06": 0.44, "PBEsol": 0.38}, "agreement_between_methods": "The three methods agree on the sign. They span 0.06 eV, or 15% of their mean size.", "parts_in_r²SCAN_eV": {"initial_state": 0.49, "screening": -0.08}, "alignment_and_images_included_in_r²SCAN_eV": 0.19, "reference_sites_in_r²SCAN": [{"neighbours": "4 Ge at 2.14 to 2.15 Å", "Bader_charge_e": -0.29}]}, {"line": "Ge 2p", "atom": "Ge7", "which": "the Ge whose bonds the defect changes most, or one of several such, which is on or near a site of its own, 2.7 Å from the nearest part of the defect", "neighbours_in_r²SCAN": "3 Ge at 2.44 to 2.45 Å and 1 Bi at 2.70 Å", "Bader_charge_in_r²SCAN_e": -0.03, "against": "the line of Ge in the perfect crystal", "shift_eV": {"r²SCAN": 0.11, "HSE06": 0.12, "PBEsol": 0.1}, "agreement_between_methods": "The three methods don't settle the sign, as at least one is within 0.1 eV of zero. They span 0.02 eV, or 18% of their mean size.", "parts_in_r²SCAN_eV": {"initial_state": 0.16, "screening": -0.05}, "alignment_and_images_included_in_r²SCAN_eV": 0.02, "reference_sites_in_r²SCAN": [{"neighbours": "4 Ge at 2.45 Å", "Bader_charge_e": 0.0}]}], "structure_in_r²SCAN": {"shape": "One Bi lies on a 4-fold site of Ge, with 1 B at 2.41 Å and 3 Ge at 2.70 Å. One B lies on a 4-fold site of Ge, with 3 Ge at 2.13 Å and 1 Bi at 2.41 Å. Those two atoms are 2.41 Å apart.", "largest_force_eV_per_Å": 0.03, "triplet_above_the_closed_shell_at_this_structure_and_k_point_eV": 0.67, "nearest_and_most_shifted_atoms": {"columns": "atom, x, y and z (Å from the defect's middle), Bader charge (e), and initial-state shift (eV; B 1s, Bi 4f and Ge 2p) from its own site in the perfect crystal, or for one of the defect's own atoms from its reference. The initial-state shifts of Ge are rough here, with the d shell frozen, which has moved them by up to 0.6 eV, or more than their size", "rows": ["Bi1 -0.696 0.695 -0.694 +0.14 -0.26", "B2 0.696 -0.695 0.695 -0.31 +0.49", "Ge3 1.852 0.656 1.862 +0.12 -0.06", "Ge4 1.852 -1.863 -0.656 +0.12 -0.06", "Ge5 -0.663 -1.856 1.856 +0.12 -0.06", "Ge6 -2.345 2.338 0.677 -0.03 +0.17", "Ge7 -2.345 -0.677 -2.338 -0.03 +0.17", "Ge8 0.674 2.344 -2.344 -0.03 +0.16", "Ge9 3.365 -3.370 0.571 -0.01 -0.08", "Ge10 3.366 -0.571 3.370 -0.01 -0.08", "Ge11 0.567 -3.368 3.368 -0.01 -0.08", "Ge12 3.343 2.187 0.590 -0.01 +0.00", "Ge13 3.343 -0.590 -2.188 -0.01 +0.00", "Ge14 0.582 2.187 3.347 -0.01 +0.01", "Ge15 0.582 -3.347 -2.187 -0.01 +0.01", "Ge16 -2.190 -0.587 3.348 -0.01 +0.00", "Ge17 -0.862 3.687 -3.688 +0.00 +0.08", "Ge18 1.989 -1.996 4.811 +0.00 -0.08"]}, "references": {"B_Ge(-1)": "One B lies on a 4-fold site of Ge, with 4 Ge at 2.14 to 2.15 Å.", "Bi_Ge(+1)": "One Bi lies on a 4-fold site of Ge, with 4 Ge at 2.68 to 2.69 Å."}, "primitive_cell_Å": ["0.0000 2.8289 -2.8289", "-2.8285 -2.8288 0.0000", "0.0000 2.8289 2.8289"], "supercell_matrix": [[3, 6, 3], [3, 0, 3], [3, 0, -3]], "nearest_image_Å": 17}, "run_times": ["r²SCAN relaxation in VASP, with core levels and a triplet's single point, 3 runs (216 atoms): 809 to 1,741 s each on 16 vCPUs (AMD EPYC).", "r²SCAN relaxation of the perfect cell in VASP, with core levels (216 atoms): 403 s on 16 vCPUs (AMD EPYC).", "r²SCAN single point in VASP, and its Bader charges in critic2, 4 runs (216 atoms): 883 to 1,126 s each on 16 vCPUs (AMD EPYC).", "r²SCAN single points without a core hole and with each, in VASP, from a semilocal warm-up, 5 runs (216 atoms): 749 to 1,345 s each on 16 vCPUs (AMD EPYC, Intel Xeon).", "HSE06 single point without a core hole, in VASP, from a semilocal warm-up, 6 runs (216 atoms): 1,335 to 2,351 s each on 16 vCPUs (AMD EPYC, Intel Xeon).", "HSE06 single point with a core hole, in VASP, from a semilocal warm-up, 6 runs (216 atoms): 1,841 to 3,036 s each on 16 vCPUs (AMD EPYC, Intel Xeon).", "PBEsol single points without a core hole and with each, in VASP, from a semilocal warm-up, 5 runs (216 atoms): 379 to 568 s each on 16 vCPUs (AMD EPYC).", "PBEsol single point without a core hole, in VASP, from a semilocal warm-up (216 atoms): 180 s on 16 vCPUs (AMD EPYC)."]}